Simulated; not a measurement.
{"formula": "Zr2Pt2GaSb", "space_group": "I-42d", "property": "elastic stiffness", "method": {"name": "r²SCAN, from the stresses under strains of about 1% with the atoms relaxed, at 0 K", "program": "dft", "known_error": "In our tests of r²SCAN on semiconductors and insulators without moments, the bulk modulus was typically 6% from the measured one (167 crystals), and the shear modulus 4%, mostly too high (57)."}, "notes": ["The constants are the independent ones, in Voigt's notation, with x along a and y in the plane of a and b.", "The first three moduli are a polycrystal's, as Hill's means of Reuss's and Voigt's bounds, and they give the sound speeds and the Debye temperature. The hydrostatic bulk modulus is a single crystal's, in the limit of zero pressure. The minimum conductivity is Cahill's estimate of what vibrations alone would carry in the same solid fully disordered, at high temperature, and isn't the crystal's.", "An elastically stable crystal can still have unstable vibrations.", "The values leave out spin–orbit coupling.", "The remaining notes are on the crystal's structure and ground state.", "In an intermetallic compound, boride, carbide or silicide of a transition metal, the gap in r²SCAN can be too wide as well as too narrow.", "With spin–orbit coupling a gap in r²SCAN is usually too narrow, so it needn't be nearer the real one than the gap without."], "values": {"bulk_modulus_GPa": 146, "shear_modulus_GPa": 65.0, "young_modulus_GPa": 170, "poisson_ratio": 0.31, "elastically_stable": true, "elastic_constants_GPa": {"C11": 218, "C12": 112, "C13": 110, "C33": 215, "C44": 74.4, "C66": 74.4}, "density_g_per_cm3": 10.2, "hydrostatic_bulk_modulus_GPa": 146, "bulk_modulus_bounds_GPa": [146, 146], "shear_modulus_bounds_GPa": [64.1, 65.9], "universal_anisotropy_index": 0.14, "bulk_over_shear_modulus": 2.25, "young_moduli_along_x_y_z_GPa": [142, 142, 141], "linear_compressibilities_along_x_y_z_per_TPa": [2.25, 2.25, 2.34], "longitudinal_sound_speed_km_per_s": 4.78, "transverse_sound_speed_km_per_s": 2.52, "mean_sound_speed_km_per_s": 2.82, "debye_temperature_K": 306, "minimum_lattice_thermal_conductivity_W_per_m_K": 0.72}, "structure": {"cell": {"a": 6.292, "c": 12.567}, "sites": [["Zr", "8c", 0, 0, 0.2446], ["Pt", "8d", 0.2443, 0.25, 0.125], ["Ga", "4a", 0, 0, 0], ["Sb", "4b", 0, 0, 0.5]], "relaxed_in": "r²SCAN", "starting_structure": "a calculated one from the Open Quantum Materials Database"}, "ground_state": {"method": "r²SCAN", "program": "dft", "energy_above_hull_meV_per_atom": 0, "magnetic_order": "none"}, "run_times": {"this_property": ["r²SCAN relaxation in a fixed cell for the elastic constants, 3 runs (12 atoms, 75 k-points, 4 steps): 17 to 22 s each on 16 vCPUs (AMD EPYC), summing to 57 s.", "r²SCAN relaxation in a fixed cell for the elastic constants (12 atoms, 75 k-points, 4 steps): 55 s on 4 vCPUs (AMD EPYC).", "Together these used 19 vCPU-minutes."]}}